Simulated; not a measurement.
{"formula": "RbNpSeS", "space_group": "R3m", "property": "magnetic ground state among collinear orders", "method": {"name": "r²SCAN+rVV10", "program": "dft", "known_error": "On compounds of Ce, Yb and the actinides in our tests, it told rightly whether a magnet has a net moment or is an antiferromagnet in 29 of 41, and gave moments to 30 of 43 that have no magnetic order."}, "notes": ["The moments are spins alone, and a site's is that within a sphere whose radius is about 0.4 of its atom's shortest bond.", "The values with spin–orbit coupling rest on a further run, with no atom moved and the spins started along c. All the others leave it out. A small change in an actinide's spin doesn't show that the coupling matters little.", "A partly filled 5f shell has several states in r²SCAN, and a calculation can end in one that is up to 0.1 eV per atom above the lowest, with another gap and another ranking of the magnetic orders.", "The moments on neptunium are the spins alone, without the orbital moment, which opposes the spin and is usually as large or larger. The real moments on neptunium, and their order, may be quite different, or they may vanish.", "r²SCAN puts the filled 5f levels of neptunium too high and the empty ones too low, so the real gap may be much wider than r²SCAN's.", "The ground state's two gaps alone don't show whether spin–orbit coupling has inverted the bands.", "With spin–orbit coupling a gap in r²SCAN+rVV10 is usually too narrow, unless the bands are inverted, so it needn't be nearer the real one than the gap without."], "caution": "Some of these results are doubtful; see the notes after them.", "structure": {"cell": {"a": 4.221, "c": 23.664}, "sites": [["Rb", "3a", 0, 0, 0], ["Np", "3a", 0, 0, 0.1741], ["Se", "3a", 0, 0, 0.7702], ["S", "3a", 0, 0, 0.5696]], "relaxed_in": "r²SCAN+rVV10", "starting_structure": "a calculated one from the Alexandria database"}, "values": {"magnetic_order": "ferromagnetic", "kind_of_order_is_decided_in_this_method": false, "net_moment_μB_per_formula_unit": 4.0, "magnetisation_T": 0.38, "site_moments_μB": {"Np": 3.7, "Se": -0.04, "S": -0.04}, "with_spin_orbit": {"sizes_of_spin_moments_μB": {"Np": 3.56}, "net_spin_moment_μB_per_formula_unit": 3.88}, "without_it_on_the_same_k_points": {"sizes_of_spin_moments_μB": {"Np": 3.7}, "net_spin_moment_μB_per_formula_unit": 4.0}, "list_of_orders_from_another_structure_or_filling": [{"order": "spins opposed in 2/3 of the Np–Np pairs at 4.20 Å, 1/3 at 7.28 Å and 1/3 at 8.21 Å", "energy_meV_per_magnetic_atom": -362}, {"order": "spins opposed in 2/3 of the Np–Np pairs at 4.20 Å, 2/3 at 7.28 Å and 1/3 at 8.21 Å", "energy_meV_per_magnetic_atom": -164}, {"order": "spins opposed in 2/3 of the Np–Np pairs at 4.20 Å, 2/3 at 7.28 Å and 2/3 at 8.21 Å", "energy_meV_per_magnetic_atom": -164}, {"order": "parallel spins", "energy_meV_per_magnetic_atom": 0}]}, "ground_state": {"method": "r²SCAN+rVV10", "program": "dft", "energy_above_hull_meV_per_atom": 21}, "notes_on_the_results": {"notes": ["By their coarse meshes of k-points, the list's energies can be several meV off.", "The magnetic order is undecided, since an order that lay near or below parallel spins in rougher runs has no final run on this structure. The values are for the lowest that has one.", "This is the lowest state found from nine collinear starts. The list's distances and energies, per Np, are from rougher runs with fewer k-points, on the structure to which parallel spins first relaxed. With the two compared states relaxed and with the full k-points, the best other state lies 17.2 meV per Np higher. The gap depends on the magnetic order: on the k-points of the final runs in r²SCAN+rVV10, an order with opposed spins at +17.2 meV per Np has a gap about 0.5 eV wider than the given order's. The list leaves out further states, from +0.5 up. In the list, the state at 0 is a metal.", "Parallel spins gain 400 meV per Np on leaving the crystal's symmetry, under which the electrons share a degenerate level's orbitals equally. That comes from filling some of those orbitals rather than others, together with the distortion, and mostly from the filling if the atoms hardly move.", "Spin–orbit coupling, which the search of orders leaves out, splits an f shell's levels by itself, so the real crystal may gain nothing by distorting.", "Another order, which lay 164 meV per Np below parallel spins in the rougher runs, has no final run on this state's structure. So their lead may be smaller.", "The list is from before parallel spins gained 400 meV per Np, so its differences hold much of that gain, and aren't couplings of the spins."]}}